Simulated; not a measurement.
{"formula": "Cs4CaGe3Br12", "space_group": "Im-3m", "property": "spin–orbit splittings at the band edges", "method": {"name": "r²SCAN with spin–orbit coupling", "program": "dft", "known_error": "In our tests on 11 semiconductors with no atom heavier than tellurium, r²SCAN's split-off energies were typically 5% under the measured ones (in Carrier and Wei, arXiv:cond-mat/0403409), while its gaps are usually too narrow, and its spin splittings have had only one test against measurement (Sakano et al., arXiv:1205.3005)."}, "notes": ["The bands, and so the gap, were made self-consistent with spin–orbit coupling, with no atom moved.", "The crystal has an inversion, which with time reversal keeps every level twofold, so no band's spins are split.", "The remaining notes are on the crystal's structure and ground state.", "The gap of a halide in r²SCAN+rVV10 is typically 25 to 35% too narrow, by our tests."], "values": {"r²SCAN_gap_without_the_coupling_eV": 1.73, "r²SCAN_gap_with_the_coupling_eV": 1.61, "valence_top_at": "H", "conduction_bottom_at": "H", "valence_spin_splitting_meV": 0, "valence_spin_splitting_coefficient_α_eV_Å": 0, "conduction_split_off_energy_eV": 0.14, "conduction_spin_splitting_meV": 0, "conduction_spin_splitting_coefficient_α_eV_Å": 0}, "structure": {"cell": {"a": 11.09}, "sites": [["Cs", "8c", 0.25, 0.25, 0.25], ["Ca", "2a", 0, 0, 0], ["Ge", "6b", 0, 0.5, 0.5], ["Br", "12d", 0.25, 0, 0.5], ["Br", "12e", 0.2537, 0, 0]], "relaxed_in": "r²SCAN+rVV10", "starting_structure": "a calculated one from the Alexandria database"}, "ground_state": {"method": "r²SCAN+rVV10", "program": "dft", "energy_above_hull_meV_per_atom": 20, "magnetic_order": "none"}, "notes_on_the_results": {"notes": ["Without the coupling, the conduction edge at H is a threefold level. With it, the edge there is twofold, counting spins, and a fourfold level lies 142 meV higher, which is the split-off energy.", "Without the coupling, the valence edge isn't a threefold level that lies clear of the other bands, so it gets no split-off energy."]}, "run_times": {"this_property": ["r²SCAN single point, 2 runs (20 atoms): 16 s (3×3×3 k-mesh) and 28 s (4×4×4 k-mesh) on 4 vCPUs (Intel Xeon).", "r²SCAN single point with band energies (20 atoms, 3×3×3 k-mesh, bands at 22 k-points): 19 s on 16 vCPUs (Intel Xeon).", "r²SCAN single point with band energies (20 atoms, 3×3×3 k-mesh, bands at 9 k-points): 30 s on 4 vCPUs (Intel Xeon).", "r²SCAN+SOC single point with band energies (20 atoms, 3×3×3 k-mesh, with a search for the band edges over many further k-points): 21 s on 16 vCPUs (Intel Xeon).", "Together these used 16 vCPU-minutes."]}}